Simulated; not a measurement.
{"formula": "Li3CoO3", "space_group": "P-1", "property": "effective masses", "method": {"name": "r²SCAN+U without spin–orbit coupling or phonons, as the bare bands' conductivity masses, averaged over each edge's carriers at 300 K", "program": "The DFT code and BoltzTraP2 26.3.1"}, "notes": ["A carrier's mass is the harmonic mean over directions.", "The distance to the next band is the least at one k-point, among the states within 0.1 eV of the edge.", "The moments are held in their order, which a real crystal may have lost at 300 K. Another order, even of nearly the same energy, can halve or double a heavy mass.", "Values are capped at 50 mₑ. A heavier mass is only rough, and the interpolation's noise can make it far too light.", "These masses can depend strongly on the U, and with the same U two codes differed by a quarter in one of our tests. Real carriers in such a crystal may hop as small polarons, which are left out.", "The remaining notes are on the crystal's structure and ground state.", "In our tests on oxides, the gap in r²SCAN with a U missed measured ones by 0.5 eV on average, and was about as often too wide as too narrow.", "r²SCAN+U can choose the wrong magnetic order, or give one to a crystal that really has none."], "caution": "Some of these results are doubtful; see the notes after them.", "structure": {"cell": {"a": 5.151, "b": 5.267, "c": 5.635, "alpha": 62.54, "beta": 89.42, "gamma": 88.14}, "sites": [["Li", "2i", 0.0491, 0.2563, 0.5003], ["Li", "2i", 0.3776, 0.0048, 0.2939], ["Li", "2i", 0.3994, 0.5213, 0.6905], ["Co", "2i", 0.161, 0.7062, 0.0001], ["O", "2i", 0.2092, 0.3275, 0.0131], ["O", "2i", 0.252, 0.6299, 0.3378], ["O", "2i", 0.2643, 0.9195, 0.6613]], "relaxed_in": "r²SCAN+U (U = 2.3 eV on Co)", "starting_structure": "a calculated one from the Alexandria database"}, "values": {"electron_mass_mₑ": 13, "electron_masses_by_direction_mₑ": {"at 23° from [101]": 5.8, "at 23° from [110]": 18, "at 15° from [1−1−1]": "over 50"}, "electron_density_of_states_mass_mₑ": 14, "effective_density_of_conduction_states_at_300_K_per_cm3": 1.4e+21, "distance_to_the_next_conduction_band_of_its_spin_eV": 0.02, "hole_mass_mₑ": 6.8, "hole_masses_by_direction_mₑ": {"at 14° from [111]": 3.1, "at 12° from [01−1]": 14, "at 21° from [1−1−1]": 23}, "hole_density_of_states_mass_mₑ": 6.3, "effective_density_of_valence_states_at_300_K_per_cm3": 3.9e+20, "distance_to_the_next_valence_band_of_its_spin_eV": 0.29}, "ground_state": {"method": "r²SCAN+U", "program": "dft", "energy_above_hull_meV_per_atom": 79, "magnetic_order": "antiferromagnetic"}, "notes_on_the_results": {"notes": ["Electrons: 5.79 mₑ at 23° from [101], 18.0 at 23° from [110] and 250 at 15° from [1−1−1], with a harmonic mean of 12.9. Their density-of-states mass, with all bands and valleys, is 14.3 mₑ. At the edge's own wavevector, the next band of its spin lies 0.30 eV higher. Among the states within 0.1 eV of the edge, that vertical distance falls to about 0.02 eV.", "The gap of these bands, 1.99 eV, is well under HSE06's, 3.34, but HSE06 can overstate the gaps of such compounds, so either may be the nearer.", "The magnetic cell is twice as large as the crystal's primitive cell. That folds the bands, so the next band can be the same one, brought from another wavevector.", "The remaining notes are on the crystal's structure and ground state.", "Another structure of this formula, one from the Materials Project in space group P4_2/mnm, lies 20 meV per atom below the crystal."], "on_the_method": {"known_error": "We have no test on magnets or on bands as narrow as its electrons' and holes', whose masses depend strongly on the functional and the U, and whose real carriers often hop as small polarons."}}, "run_times": {"this_property": ["r²SCAN+U single point with band energies, 5 runs (28 atoms, 168 k-points, spin-polarised): from 53 s (bands at 1 k-point) to 1.9 min (bands at 320 k-points) on 16 vCPUs (Intel Xeon), summing to 6.5 min.", "BoltzTraP2, band interpolation and Boltzmann transport (28 atoms, 14 bands, 372 irreducible k-points): 6 s on 4 vCPUs (Intel Xeon).", "Together these used 1.7 vCPU-hours."]}}